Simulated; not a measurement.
{"formula": "BaVWO6", "space_group": "C2", "property": "effective masses", "method": {"name": "r²SCAN+U without spin–orbit coupling or phonons, as the bare bands' conductivity masses, averaged over each edge's carriers at 300 K", "program": "The DFT code and BoltzTraP2 26.3.1"}, "notes": ["A carrier's mass is the harmonic mean over directions.", "The distance to the next band is the least at one k-point, among the states within 0.1 eV of the edge.", "A density-of-states mass is that of one band with both spins which would hold as many carriers.", "Spin–orbit coupling on its heavy atoms can change the masses markedly.", "The moments are held in their order, which a real crystal may have lost at 300 K. Another order, even of nearly the same energy, can halve or double a heavy mass.", "Values are capped at 50 mₑ. A heavier mass is only rough, and the interpolation's noise can make it far too light.", "These masses can depend strongly on the U, and with the same U two codes differed by a quarter in one of our tests. Real carriers in such a crystal may hop as small polarons, which are left out.", "Coordinates of k are in the reciprocal axes of the conventional cell.", "The remaining notes are on the crystal's structure and ground state.", "r²SCAN+U can choose the wrong magnetic order, or give one to a crystal that really has none.", "A U can give moments to a compound with one d electron that really has none, as it does the metal SrVO₃, and VO₂, whose ions really pair."], "caution": "Some of these results are doubtful; see the notes after them.", "structure": {"cell": {"a": 5.1, "b": 9.128, "c": 5.693, "beta": 91.74}, "sites": [["Ba", "2a", 0, 0, 0], ["V", "2b", 0, 0.3397, 0.5], ["W", "2b", 0, 0.6646, 0.5], ["O", "4c", 0.1089, 0.5034, 0.3118], ["O", "4c", 0.2036, 0.8009, 0.3105], ["O", "4c", 0.2041, 0.1997, 0.302]], "relaxed_in": "r²SCAN+U (U = 1 eV on V and 3 eV on W)", "starting_structure": "a calculated one from the Alexandria database"}, "values": {"electron_mass_mₑ": 5.9, "electron_masses_by_direction_mₑ": {"along b": 3.7, "along a": 4.4, "along c": "over 50"}, "electron_density_of_states_mass_mₑ": 7.8, "effective_density_of_conduction_states_at_300_K_per_cm3": 5.5e+20, "conduction_bottom_at": "near k = (0.32, 1, −0.02)", "distance_to_the_next_conduction_band_of_its_spin_eV": 0.23, "distance_to_the_conduction_bottom_of_the_other_spin_eV": 0.62, "hole_mass_mₑ": 12, "hole_masses_by_direction_mₑ": {"at 20° from [10−1]": 5.9, "at 14° from [101]": 23, "along b": 24}, "hole_density_of_states_mass_mₑ": 9.9, "effective_density_of_valence_states_at_300_K_per_cm3": 7.8e+20, "valence_top_at": "near k = (0.32, 0.06, −0.32)", "distance_to_the_next_valence_band_of_its_spin_eV": 1.46, "distance_to_the_valence_top_of_the_other_spin_eV": 1.47}, "ground_state": {"method": "r²SCAN+U", "program": "dft", "energy_above_hull_meV_per_atom": 48, "magnetic_order": "ferromagnetic", "kind_of_order_is_decided_in_this_method": false}, "notes_on_the_results": {"notes": ["Electrons, whose edge lies at a point near k = (0.32, 1, −0.02): 3.73 mₑ along b, 4.38 along a and 92 along c, with a harmonic mean of 5.92. Their density-of-states mass, that of one band with both spins which would hold as many carriers as all their valleys do, is 7.80 mₑ. At the edge's own wavevector, the next band of its spin lies 0.54 eV higher. Among the states within 0.1 eV of the edge, that vertical distance falls to about 0.23 eV. The other spin's edge lies about 0.62 eV higher.", "The gap of these bands, 1.31 eV, is well under HSE06's, 2.85, but HSE06 can overstate the gaps of such compounds, so either may be the nearer.", "The remaining notes are on the crystal's structure and ground state.", "The magnetic order is undecided, since the lowest states are too close to rank with confidence."], "on_the_method": {"known_error": "We have no test on magnets or on bands as narrow as its electrons' and holes', whose masses depend strongly on the functional and the U, and whose real carriers often hop as small polarons."}}, "run_times": {"this_property": ["r²SCAN+U single point with band energies, 5 runs (9 atoms, 320 k-points, spin-polarised): from 16 s (bands at 2 k-points) to 52 s (bands at 298 k-points) on 16 vCPUs (AMD EPYC), summing to 2.9 min.", "BoltzTraP2, band interpolation and Boltzmann transport (9 atoms, 3 bands, 387 irreducible k-points): 6 s on 4 vCPUs (AMD EPYC).", "Together these used 47 vCPU-minutes."]}}